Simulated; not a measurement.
{"formula": "CsRuCl6", "space_group": "R-3m", "property": "orbital make-up of the electronic states", "method": {"name": "r²SCAN+rVV10, with Löwdin's projections of the states", "program": "our DFT code", "known_error": "In our tests on 61 crystals, our DFT code and VASP agreed within 0.05 eV on a centre and 1 point on a share nine times in ten, but another choice of orbitals often changes a share by 10 to 60% of itself, and typically moves a centre by 0.1 eV, or by 0.3 for an early metal's d and 0.7 for a metal's p."}, "notes": ["Our DFT code projects the states on free atoms' orbitals, made orthogonal by Löwdin's method, and our own script averages over energy, so counts and shares are approximate.", "A shell's centre is the mean energy of the middle 80% of its filled states, over all its element's atoms, and its marks are the means around their 10% and 90% points. Its count includes its share of the bonds, so a formally empty shell has one too.", "Energies are from the valence-band top, and states are counted down to −12 eV, or −17 for Cs 5p and Cl 3p. A shell may have gaps between its marks, so its centre is a mean and needn't be a level. Weight in a distant band can pull a mark far out, and the centre too.", "The shares of the highest filled and the lowest empty state are means over any states that are degenerate with them. Those within 0.3 eV can differ, since a flatter band nearby can outweigh that state.", "The rest of the states lies in shells that aren't named, such as most elements' outer s, or in no orbital, as between the atoms. Most metals' empty p shells aren't projected on, so their neighbours' counts and shares take in part of that weight.", "The empty d shell of Cs isn't projected on, so the other atoms' shares take in part of that weight.", "These states are calculated without spin–orbit coupling, which would split Cs 5p.", "The remaining notes are on the crystal's structure and ground state.", "Without a U, the gap in r²SCAN+rVV10 of a compound with moments on an open d shell can be several times too narrow.", "r²SCAN+rVV10 can choose the wrong magnetic order, or give one to a crystal that really has none."], "caution": "The crystal's structure or ground state is in some doubt; see the notes after the results.", "structure": {"cell": {"a": 9.479, "c": 8.641}, "sites": [["Cs", "3a", 0, 0, 0], ["Ru", "3b", 0, 0, 0.5], ["Cl", "18h", 0.1145, 0.8855, 0.6543]], "relaxed_in": "r²SCAN+rVV10", "starting_structure": "a calculated one, made by putting other elements into a structure from the Materials Project or the Crystallography Open Database and relaxing it with the learned potential PET-OMat"}, "values": {"filled_shells": {"Cs 5p": {"electrons_per_atom": 6.0, "centre_eV": -6.22, "lower_mark_eV": -6.3, "upper_mark_eV": -5.4}, "Ru 4d": {"electrons_per_atom": 6.0, "centre_eV": -3.87, "lower_mark_eV": -4.8, "upper_mark_eV": -0.9}, "Cl 3p": {"electrons_per_atom": 5.3, "centre_eV": -1.83, "lower_mark_eV": -4.2, "upper_mark_eV": -0.5}}, "shares_within_0.3_eV_of_the_valence_band_top_percent": {"Cl 3p": 96, "Ru 4d": 4}, "shares_within_0.3_eV_of_the_conduction_band_bottom_percent": {"Ru 4d": 59, "Cl 3p": 39, "the rest": 2}, "shares_of_the_highest_filled_state_percent": {"Cl 3p": 100}, "shares_of_the_lowest_empty_state_percent": {"Ru 4d": 61, "Cl 3p": 36, "the rest": 3}}, "ground_state": {"method": "r²SCAN+rVV10", "program": "our DFT code", "energy_above_hull_meV_per_atom": 9, "magnetic_order": "antiferromagnetic"}, "notes_on_the_results": {"notes": ["The highest energy at which Cs 5p holds most of the states is −6.10 eV, and the next band begins 1.15 eV above that.", "The remaining notes are on the crystal's structure and ground state.", "The ground state leaves out spin–orbit coupling, which is strong on Ru, and can change or remove the moments, and with them the order and any gap."]}, "run_times": {"this_property": ["Our DFT code, r²SCAN+rVV10 single point with density of states (16 atoms, 4×4×4 k-mesh, 8×8×8 k-mesh for the density of states, spin-polarised): 1.9 min on 16 vCPUs (Intel Xeon)."]}}